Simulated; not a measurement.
{"formula": "CuRh2O6", "space_group": "P4_2/mnm", "property": "a calculation that gave no result", "of": {"calculation": "a fit to the energies of spin orders", "settings": {"transition": "Néel"}}, "method": {"name": "a fit to the energies of spin orders, for the crystal as relaxed in r²SCAN+U (U = 3 eV on Cu)", "program": "The DFT code for the ground state"}, "notes": ["The remaining notes are on the crystal's structure and ground state.", "r²SCAN+U can choose the wrong magnetic order, or give one to a crystal that really has none.", "Where Cu is beyond divalent, the gap and the moments can be false: r²SCAN with a U gave both to LaCuO₃, whose films are paramagnetic metals (Wang et al., arXiv:2504.07369, 2025)."], "caution": "The crystal's structure or ground state is in some doubt; see the notes after the results.", "structure": {"cell": {"a": 4.475, "c": 9.153}, "sites": [["Cu", "2a", 0, 0, 0], ["Rh", "4e", 0, 0, 0.333], ["O", "4f", 0.3078, 0.3078, 0], ["O", "8j", 0.3031, 0.3031, 0.3326]], "relaxed_in": "r²SCAN+U (U = 3 eV on Cu)", "starting_structure": "a calculated one from the Open Quantum Materials Database"}, "ground_state": {"method": "r²SCAN+U", "program": "dft", "energy_above_hull_meV_per_atom": 81, "magnetic_order": "antiferromagnetic"}, "notes_on_the_results": {"notes": ["The calculation in r²SCAN+U (U = 3 eV on Cu) gave no ordering temperature. The couplings were to be fitted to the energies of collinear orders. 13 runs were made, in cells of up to 36 atoms, of which 7 are left out, for moments that changed their sizes or directions. The k-meshes have 60 to 100 points. The order's distortion, which is averaged out of the structure, is left out of these runs too. It lowers the calculated order, so the model can understate that order's stability and its ordering temperature. That leaves too few to fix the couplings, so there are no values. Spins that turn over or change size with their order don't follow a Heisenberg model.", "The remaining notes are on the crystal's structure and ground state.", "In its magnetic order, a distortion strains the crystal by up to 1.0% and shifts atoms by up to 0.07 Å, which is averaged out in the structure that is given.", "The crystal has moments on Rh, which has no U, and in our tests on such compounds so narrow a gap in r²SCAN+U was typically a seventh of HSE06's.", "The ground state leaves out spin–orbit coupling, which is strong on Rh, and can change or remove the moments, and with them the order and any gap."]}, "run_times": {"this_calculation": ["r²SCAN+U single point, 8 runs (36 atoms, spin-polarised): from 14 s (60 k-points) to 91 s (64 k-points) on 16 vCPUs, summing to 5.7 min.", "r²SCAN+U single point, 5 runs (18 atoms, 100 k-points, spin-polarised): 15 to 57 s each on 4 vCPUs, summing to 3.0 min.", "Together these used 1.7 vCPU-hours."]}}